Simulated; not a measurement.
{"formula": "Mn2Sb", "space_group": "P4/nmm", "property": "relaxed structure and ground state", "method": {"name": "PBE0", "program": "dft", "in_general": "The crystal is relaxed with density functional theory in a plane-wave PAW code, using PBE0, a hybrid functional with a quarter of exact exchange, with spin. DFT starts from a learned potential's guess (PET-MAD or PET-OMat) where that lies near the starting structure, and from the starting structure too where the guess goes far. A few collinear magnetic orders are tried wherever a moment survives, and the relaxation keeps the starting symmetry unless such an order lowers it. All this is at 0 K, for perfectly ordered crystals, without zero-point energy, spin–orbit coupling, a Hubbard U or long-range dispersion forces. Here r²SCAN relaxes each crystal first and searches its magnetic orders. PBE0 then relaxes it again on a coarser k-mesh, and its energy is corrected to the usual mesh by the change that r²SCAN shows between the two. In HSE06, where we tested it, that leaves an error of about 2 meV per atom in an insulator, and up to 20 in a metal. Where both functionals give a crystal no moments and a gap of over 0.15 eV, and r²SCAN shows that the coarser mesh displaces its structure, that is corrected in the same way.", "caveats": ["In a magnetic alloy or element, PBE0 has several states of the d orbitals, and one of lower symmetry may lie below this one. In our tests in HSE06 one did in four of eight such metals, by 0.04 to 0.21 eV per atom. Opposed spins can themselves lower the symmetry and reach such a state, so the difference between the two orders may be off by as much."]}, "notes": ["In a magnetic alloy or element, PBE0 has several states of the d orbitals, and one of lower symmetry may lie below this one. In our tests in HSE06 one did in four of eight such metals, by 0.04 to 0.21 eV per atom. Opposed spins can themselves lower the symmetry and reach such a state, so the difference between the two orders may be off by as much.", "PBE0 began from r²SCAN's result, and ran on a coarser k-mesh. Its energy is corrected to the usual mesh by the change that r²SCAN shows between the two, which in a metal leaves it uncertain by 5 to 20 meV per atom."], "values": {"volume_Å3_per_atom": 20.27, "density_g_per_cm3": 6.33, "formation_energy_eV_per_atom": -0.222, "band_gap_eV": 0.0, "magnetic_order": "ferrimagnetic", "net_spin_moment_μB_per_formula_unit": 0.93, "largest_atomic_spin_moment_μB": 4.58}, "structure": {"origin_choice": 2, "cell": {"a": 4.308, "c": 6.552}, "sites": [["Mn", "2a", 0.75, 0.25, 0], ["Mn", "2c", 0.25, 0.25, 0.2978], ["Sb", "2c", 0.25, 0.25, 0.728]], "relaxed_in": "PBE0", "starting_structure": "a measured one from the Crystallography Open Database", "before_relaxation": {"space_group": "P4/nmm", "origin_choice": 2, "cell": {"a": 4.078, "c": 6.557}, "sites": [["Mn", "2a", 0.75, 0.25, 0], ["Mn", "2c", 0.25, 0.25, 0.2897], ["Sb", "2c", 0.25, 0.25, 0.7207]]}}, "measured": ["Measured at an unlisted temperature: a = 4.078 Å and c = 6.557 Å (Zeitschrift für Kristallographie 171, 23, 1985; COD 9008320). The relaxed volume is 11.5% larger. In the measured cell, the relaxed fractional coordinates put every atom within 0.06 Å of its measured place."], "notes_on_the_results": {"notes": ["Relaxed Mn₂Sb: space group P4/nmm, 6 atoms in the primitive cell, 20.27 Å³ per atom, 6.33 g/cm³", "Neighbours: Mn1 has 4 Sb at 2.80 Å and 8 Mn (4 at 2.91 and 4 at 3.05 Å) [cuboctahedron]. Mn2 has 5 Sb (1 at 2.82 and 4 at 3.05 Å) and 4 Mn at 2.91 Å. Sb has 9 Mn (4 at 2.80, 1 at 2.82 and 4 at 3.05 Å).", "Formation energy: −0.222 eV per atom, from antiferromagnetic δ-Mn (space group Im-3m, not its usual form) and rhombohedral Sb (space group R-3m).", "Magnetism: undecided, since the lowest states are too close to rank with confidence. One has opposed spins and no net moment, and the results here are for another, which is ferrimagnetic, with a net moment of 0.93 μB per formula unit (μ₀M = 0.177 T). That doubt is from r²SCAN's search. Spins are opposed in all of the Mn1–Mn2 pairs at 2.91 Å and in none of the Mn1–Mn1 pairs at 3.05 Å. The moments within atomic spheres, whose radii are about 0.4 of each atom's shortest bond and so grow with it, are Mn1 −3.94, Mn2 4.58, Sb 0.05 μB. r²SCAN searched the magnetic orders from 20 collinear starts, and its best with opposed spins was then relaxed in PBE0, as were parallel spins. In PBE0 it lies 64 meV per Mn below them, give or take 30 on these k-meshes. In r²SCAN itself, the best order with opposed spins lies 70 meV per Mn below parallel spins.", "r²SCAN had relaxed the crystal to 18.84 Å³ per atom.", "Band gap (PBE0): none, so it is a metal. The run keeps the crystal's symmetry, so it would miss a gap that needs orbitals or charges to order."]}, "run_times": {"this_calculation": ["r²SCAN single point, 24 runs (spin-polarised): from 6 s (6 atoms, 294 k-points, light settings) to 18 s (6 atoms, 720 k-points) on 4 vCPUs (AMD EPYC), summing to 4.0 min.", "r²SCAN single point, 6 runs (12 atoms, spin-polarised): from 7 s (392 k-points) to 13 s (144 k-points, light settings) on 16 vCPUs (AMD EPYC), summing to 61 s.", "r²SCAN relaxation, 5 runs (spin-polarised): from 7 s (6 atoms, 384 k-points, 7 steps) to 43 s (12 atoms, 168 k-points, 8 steps) on 16 vCPUs, summing to 78 s.", "PBE0 single point, 4 runs (6 atoms, 108 k-points, spin-polarised): 96 s to 2.0 min each on 16 vCPUs, summing to 7.2 min.", "PBE0 relaxation, 2 runs (6 atoms, 108 k-points, spin-polarised, 7 steps): 5.3 to 6.8 min each on 16 vCPUs (AMD EPYC).", "Together these used 6.0 vCPU-hours."]}}